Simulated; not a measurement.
{"formula": "TiSe", "space_group": "P6_3/mmc", "property": "electron–phonon coupling and superconductivity", "method": {"name": "An attempt at harmonic phonons and their coupling to the electrons by linear response in r²SCAN, without spin–orbit coupling", "program": "dft", "known_error": "In our tests, several metals that have been made had an imaginary phonon in PBEsol, and of the 48 that didn't, three had one in r²SCAN."}, "notes": ["The run wasn't on the structure given, but on the one to which it relaxes again in r²SCAN without moments.", "The remaining notes are on the crystal's structure and ground state.", "A real form can lie above another if it is made at high pressure or temperature. DFT can also misrank two forms, as r²SCAN puts rutile above anatase, and hcp Co above bcc.", "A non-collinear magnetic order, of which none was calculated, may be lower.", "Without a U, r²SCAN can turn an insulating sulfide or selenide with moments into a metal, as r²SCAN did GaV₄S₈ in our tests, though most such metals had no gap in HSE06 either."], "caution": "The crystal's structure or ground state is in some doubt; see the notes after the results.", "structure": {"cell": {"a": 3.549, "c": 6.62}, "sites": [["Ti", "2a", 0, 0, 0], ["Se", "2c", "1/3", "2/3", 0.25]], "relaxed_in": "r²SCAN", "starting_structure": "a measured one from the Crystallography Open Database"}, "values": {"electron_phonon_coupling_lambda": null, "superconducting_temperature_K": null}, "ground_state": {"method": "r²SCAN", "program": "dft", "energy_above_hull_meV_per_atom": 34, "magnetic_order": "antiferromagnetic"}, "notes_on_the_results": {"notes": ["No value is given. The ground state has moments, which a run in PBEsol didn't keep, and this calculation is of the crystal without them.", "In r²SCAN it has an imaginary harmonic phonon, of 7.0i meV at q = (0.5, 0, 0) in the reciprocal axes of the cell that is given. The crystal may distort, or be held by its atoms' own motion, or the functional may be wrong. In that phonon, Ti has 81% of the atoms' mean square displacement and Se 19%. That displacement is 80% in the plane of a and b and 20% along c. Of the mean square motion between Ti and its nearest neighbours (Se), 5% is along the bonds and the rest across them. The run stops at the first phonon past about 2.5i meV, so any that it hadn't reached may be more strongly imaginary.", "The remaining notes are on the crystal's structure and ground state.", "Its volume ends 6% larger and its cell's c ends 6% longer than in the measured structure from which it began, which is beyond the usual error.", "The crystal lies 34 meV per atom above another structure of this formula, one built by analogy with a form of TiS, in space group P-6m2.", "Only some starts reach its moments, and DFT often gives such a metal moments that the real one lacks, so this one's may not be real.", "In its magnetic order, a distortion strains the crystal by up to 0.4%, which is averaged out in the structure that is given."]}, "run_times": {"this_property": ["r²SCAN single point (4 atoms, 196 k-points): 6 s on 4 vCPUs (AMD EPYC).", "r²SCAN relaxation (4 atoms, 726 k-points, 6 steps): 13 s on 4 vCPUs (AMD EPYC).", "r²SCAN relaxation (4 atoms, 3,610 k-points, 3 steps): 7 s on 16 vCPUs (AMD EPYC).", "r²SCAN DFPT electron–phonon coupling with its ground state, Boltzmann resistivity and Eliashberg equations, stopped early after an imaginary phonon (4 atoms, 256 k-points, 32-point q-mesh): 3.5 min on 16 vCPUs (AMD EPYC).", "Together these used 59 vCPU-minutes."]}}